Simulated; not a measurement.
{"material": "Pnma Ni₂Si(100) on R-3m LiPb(01-12)", "family": "joints between two conductors", "design": {"substrate": "LiPb", "film": "Ni2Si", "fit": 1}, "method": "One abrupt interface between two stoichiometric slabs in vacuum, at 0 K, with the film strained to the substrate. Indices are on the axes of each space group's standard setting. Each crystal was relaxed beforehand in r²SCAN+rVV10 in VASP. The learned potential PET-MAD ranked its faces and endings, and with D3 chose the arrangement, and but for magnetic metals and some other magnets set the film's thinning and inner displacements and each slab's far face, which DFT holds as they are. r²SCAN+rVV10 in our DFT code (PAW, 480 eV, dipole correction) relaxed up to 6 Å on each side of the interface, and the same atoms of each slab alone, for up to three pairs of endings. The values are those of the pair with the highest work of separation less the cost of its two cuts, which is the potential's less what the bare slabs gain in DFT.", "check_against_measurements": {"summary": "The works were compared with published values for 30 pairs. The 6 pairs of solid elements, whose values rest on estimated surface energies, were 0.27 J/m² off (root mean square), but the 24 of a metal on a carbide, nitride or boride, mostly measured as liquid drops and then raised by 28% (the median by which the solid metals' calculated surface energies exceed their liquids' measured surface tensions), were 1.3 J/m² too high on average, and their differences hardly beat predicting none (1.15 against 1.26 J/m²). The work functions of 41 faces, nearly all of elements, were 0.31 eV off, and 0.11 eV too low on average. Works between other compounds, and the distance, are unchecked. About a fifth of the library was added after this comparison: most of its magnets, ordered alloys and semimetals, every crystal of over 24 atoms, and those with Pr, Nd or a noble gas.", "properties": {"work of separation": {"bar": "missed, with an error in a change of 1.18 J/m², against a bar of 0.45 and 1.44 for predicting no change", "least_change_taken_as_resolved": "1.45 J/m²"}, "contact potential": {"bar": "missed, with an error in a change of 0.41 eV, against a bar of 0.30 and 0.82 for predicting no change", "least_change_taken_as_resolved": "0.45 eV"}}}, "warnings": ["Nothing tests how far the two crystals would react in time, or whether this interface could be grown. Other faces, endings or oxygen contents can give very different values."], "substrate": {"formula": "LiPb", "space_group": "R-3m", "lattice_lengths_A": [4.973, 4.973, 6.115], "face": "(01-12)", "cells_in_the_ending": 1, "outer_planes_before_relaxing": "LiPb, LiPb at 2.5 Å", "on_the_relaxed_bare_face": "each element's outermost atom lies at a depth of 0.0 Å for Li and 0.0 Å for Pb", "bare_work_function_eV": 3.81}, "film": {"formula": "Ni2Si", "space_group": "Pnma", "lattice_lengths_A": [4.913, 3.698, 6.996], "face": "(100)", "cells_in_the_ending": 1, "outer_planes_before_relaxing": "Ni, Ni at 0.4 Å, NiSi at 1.1 Å, NiSi at 1.7 Å", "on_the_relaxed_bare_face": "each element's outermost atom lies at a depth of 0.0 Å for Ni and 0.7 Å for Si", "note": "The lattice lengths are the unstrained crystal's, and the bare levels the strained film's.", "bare_work_function_eV": 4.57}, "fit": "4 cells of Ni₂Si(100) on 6 of LiPb(01-12), with [001] along [01-1-1], in 105.1 Å² and 180 atoms; the film is strained by +0.9% and +0.7% in the plane and −0.6% along its normal", "values": {"work_of_separation_J_per_m2": 2.08, "shortest_distance_across_A": 2.42, "contact_potential_eV": 0.76}, "standard_errors": {}, "definitions": {"work_of_separation_J_per_m2": "The energy to part the interface into two relaxed slabs, with the film still strained.", "shortest_distance_across_A": "The shortest distance between an atom of the substrate and one of the film.", "contact_potential_eV": "The film's work function less the substrate's, on the bare faces that join."}, "search": ["the learned potential PET-MAD, with D3's dispersion, relaxed 30 placings of 3 pairs of endings, and has a work of separation of 2.31 J/m² for this one", "LiPb ends, before relaxing and in one cell of its face, in LiPb, LiPb at 2.5 Å", "Ni₂Si ends, before relaxing and in one cell of its face, in Ni, Ni at 0.4 Å, NiSi at 1.1 Å, NiSi at 1.7 Å"], "other_endings": ["in the same DFT with Ni₂Si ending in Ni, NiSi at 0.7 Å, NiSi at 1.3 Å, Ni at 2.0 Å, which ranks 0.09 J/m² behind: contact potential +0.99 eV and work of separation 1.91 J/m², with a bare work function of 4.80 eV for Ni₂Si and Ni–Li nearest across (its joined cell's furthest atom, of Li, moved 1.14 Å)", "in the same DFT with Ni₂Si ending in NiSi, NiSi at 0.7 Å, Ni at 1.4 Å, Ni at 1.8 Å, which ranks 0.30 J/m² behind: contact potential +0.84 eV and work of separation 1.79 J/m², with a bare work function of 4.65 eV for Ni₂Si and Si–Li nearest across (its joined cell's furthest atom, of Li, moved 1.18 Å)"], "bonding": "shortest distance across 2.42 Å (Ni–Li, the film's atom first); contacts within 1.17 times their covalent radii and 0.7 Å of both atoms' shortest: Ni–Li 12.4 per nm² at 2.42–2.86 Å, Ni–Pb 15.2 per nm² at 2.52–3.08 Å, Si–Li 2.9 per nm² at 2.71–2.77 Å", "structure": {"cell_A": [[7.042, 0.0, 0.0], [0.0, 14.919, 0.0], [0.0, 0.0, 35.84]], "symbols": "Li Pb Li Pb Li Pb Li Pb Li Pb Li Pb Li Pb Li Pb Li Pb Li Pb Li Pb Li Pb Li Pb Li Pb Li Pb Li Pb Li Pb Li Pb Li Pb Li Pb Li Pb Li Pb Li Pb Li Pb Li Pb Li Pb Li Pb Li Pb Li Pb Li Pb Ni Si Si Ni Ni Ni Ni Si Si Ni Ni Ni Ni Si Si Ni Ni Ni Ni Si Si Ni Ni Ni Ni Si Si Ni Ni Ni Ni Si Si Ni Ni Ni Ni Si Si Ni Ni Ni Ni Si Si Ni Ni Ni Ni Si Si Ni Ni Ni Ni Si Si Ni Ni Ni Ni Si Si Ni Ni Ni Ni Si Si Ni Ni Ni Ni Si Si Ni Ni Ni Ni Si Si Ni Ni Ni Ni Si Si Ni Ni Ni Ni Si Si Ni Ni Ni Ni Si Si Ni Ni Ni Ni Si Si Ni Ni Ni Ni Si Si Ni Ni Ni Ni Si Si Ni Ni Ni", "substrate_atoms": 60, "positions_from_the_learned_potential_A": [[0.02, 0.01, 6.56], [1.77, 2.5, 6.56], [0.02, 2.5, 9.09], [1.78, 0.01, 9.01], [0.02, 0.0, 11.53], [1.78, 2.49, 11.53], [7.01, 2.48, 14.1], [1.75, 0.01, 13.86], [0.51, 0.15, 16.63], [1.47, 2.96, 16.59], [0.02, 4.98, 6.56], [1.77, 7.47, 6.56], [0.02, 7.47, 9.09], [1.78, 4.99, 9.01], [0.02, 4.97, 11.53], [1.78, 7.46, 11.53], [0.07, 7.45, 14.08], [1.8, 4.94, 13.92], [6.97, 5.29, 16.75], [2.0, 7.06, 16.43], [0.02, 9.96, 6.56], [1.77, 12.44, 6.56], [0.02, 12.45, 9.09], [1.78, 9.96, 9.01], [0.02, 9.95, 11.53], [1.78, 12.43, 11.53], [7.02, 12.5, 14.0], [1.76, 9.99, 13.95], [0.49, 9.39, 16.82], [1.32, 12.13, 16.51], [3.54, 0.01, 6.56], [5.29, 2.5, 6.56], [3.54, 2.5, 9.09], [5.3, 0.01, 9.01], [3.54, 0.0, 11.53], [5.3, 2.49, 11.53], [3.54, 2.47, 14.1], [5.3, 0.01, 13.92], [3.18, 14.57, 16.4], [5.08, 1.74, 16.74], [3.54, 4.98, 6.56], [5.29, 7.47, 6.56], [3.54, 7.47, 9.09], [5.3, 4.99, 9.01], [3.54, 4.97, 11.53], [5.3, 7.46, 11.53], [3.55, 7.5, 13.91], [5.3, 4.98, 14.0], [4.43, 4.92, 16.97], [5.06, 7.91, 16.41], [3.54, 9.96, 6.56], [5.29, 12.44, 6.56], [3.54, 12.45, 9.09], [5.3, 9.96, 9.01], [3.54, 9.95, 11.53], [5.3, 12.43, 11.53], [3.58, 12.45, 14.01], [5.4, 9.99, 13.93], [3.69, 10.43, 16.42], [5.34, 12.7, 16.54], [4.96, 12.58, 29.28], [0.2, 12.58, 29.19], [3.79, 14.44, 28.82], [1.47, 14.45, 28.69], [6.13, 14.44, 28.15], [2.95, 12.58, 27.74], [0.56, 12.58, 26.94], [5.28, 12.58, 26.98], [1.78, 14.44, 26.43], [4.08, 14.44, 26.36], [6.5, 14.44, 25.67], [2.49, 12.58, 25.26], [4.94, 12.57, 24.67], [0.2, 12.58, 24.5], [3.72, 14.45, 24.06], [1.42, 14.44, 23.91], [5.99, 14.45, 23.26], [3.0, 12.58, 22.85], [0.54, 12.58, 22.24], [5.28, 12.58, 22.14], [1.75, 14.42, 21.61], [4.07, 14.45, 21.5], [6.57, 14.47, 20.84], [2.43, 12.56, 20.43], [4.93, 12.59, 19.91], [0.12, 12.57, 19.45], [3.69, 14.49, 19.2], [1.41, 14.38, 19.02], [5.9, 14.44, 18.48], [3.21, 12.57, 18.11], [4.96, 1.39, 29.28], [0.2, 1.39, 29.19], [3.79, 3.25, 28.82], [1.47, 3.26, 28.69], [6.13, 3.26, 28.15], [2.95, 1.39, 27.74], [0.56, 1.39, 26.94], [5.28, 1.39, 26.98], [1.78, 3.25, 26.43], [4.08, 3.25, 26.36], [6.5, 3.25, 25.67], [2.49, 1.39, 25.26], [4.94, 1.38, 24.67], [0.2, 1.39, 24.5], [3.72, 3.26, 24.06], [1.42, 3.25, 23.91], [5.99, 3.25, 23.28], [3.04, 1.4, 22.87], [0.57, 1.38, 22.26], [5.31, 1.4, 22.06], [1.78, 3.24, 21.64], [4.08, 3.26, 21.45], [6.54, 3.24, 20.89], [2.48, 1.32, 20.5], [4.92, 1.44, 19.8], [0.16, 1.32, 19.34], [3.73, 3.35, 19.1], [1.41, 3.18, 19.32], [6.08, 3.33, 18.5], [2.83, 1.44, 18.16], [4.96, 5.12, 29.28], [0.2, 5.12, 29.19], [3.79, 6.98, 28.82], [1.47, 6.99, 28.69], [6.13, 6.99, 28.15], [2.95, 5.12, 27.74], [0.56, 5.12, 26.94], [5.28, 5.12, 26.98], [1.78, 6.98, 26.43], [4.08, 6.98, 26.36], [6.5, 6.98, 25.67], [2.49, 5.12, 25.26], [4.94, 5.11, 24.67], [0.2, 5.12, 24.5], [3.72, 6.99, 24.06], [1.42, 6.98, 23.91], [5.99, 6.98, 23.28], [3.04, 5.12, 22.87], [0.57, 5.11, 22.24], [5.3, 5.11, 22.1], [1.78, 7.0, 21.62], [4.08, 6.97, 21.46], [6.57, 6.98, 20.89], [2.53, 5.13, 20.5], [4.98, 5.11, 19.83], [0.23, 5.14, 19.48], [3.73, 6.87, 19.13], [1.42, 7.07, 19.2], [6.02, 6.96, 18.55], [2.33, 5.07, 18.13], [4.96, 8.85, 29.28], [0.2, 8.85, 29.19], [3.79, 10.71, 28.82], [1.47, 10.72, 28.69], [6.13, 10.72, 28.15], [2.95, 8.85, 27.74], [0.56, 8.85, 26.94], [5.28, 8.85, 26.98], [1.78, 10.71, 26.43], [4.08, 10.71, 26.36], [6.5, 10.71, 25.67], [2.49, 8.85, 25.26], [4.94, 8.84, 24.67], [0.2, 8.85, 24.5], [3.72, 10.72, 24.06], [1.42, 10.71, 23.91], [6.0, 10.71, 23.27], [3.03, 8.83, 22.86], [0.56, 8.86, 22.25], [5.3, 8.84, 22.09], [1.75, 10.73, 21.62], [4.07, 10.71, 21.51], [6.57, 10.71, 20.84], [2.45, 8.93, 20.47], [4.93, 8.82, 19.85], [0.14, 8.91, 19.44], [3.72, 10.68, 19.23], [1.41, 10.73, 18.95], [5.92, 10.76, 18.48], [3.01, 8.79, 18.15]], "relaxed_positions_A": [[0.02, 0.01, 6.56], [1.77, 2.5, 6.56], [0.02, 2.5, 9.09], [1.78, 0.01, 9.01], [0.02, 0.0, 11.53], [1.78, 2.49, 11.53], [7.03, 2.5, 14.12], [1.77, 0.03, 13.93], [0.49, 0.17, 16.65], [1.59, 2.96, 16.62], [0.02, 4.98, 6.56], [1.77, 7.47, 6.56], [0.02, 7.47, 9.09], [1.78, 4.99, 9.01], [0.02, 4.97, 11.53], [1.78, 7.46, 11.53], [0.08, 7.43, 14.05], [1.8, 4.96, 13.99], [6.97, 5.26, 16.72], [1.94, 7.16, 16.46], [0.02, 9.96, 6.56], [1.77, 12.44, 6.56], [0.02, 12.45, 9.09], [1.78, 9.96, 9.01], [0.02, 9.95, 11.53], [1.78, 12.43, 11.53], [7.05, 12.5, 13.97], [1.77, 9.98, 14.02], [0.39, 9.51, 16.79], [1.39, 12.27, 16.52], [3.54, 0.01, 6.56], [5.29, 2.5, 6.56], [3.54, 2.5, 9.09], [5.3, 0.01, 9.01], [3.54, 0.0, 11.53], [5.3, 2.49, 11.53], [3.56, 2.51, 14.05], [5.29, -0.01, 14.0], [3.28, 14.58, 16.47], [5.09, 1.84, 16.71], [3.54, 4.98, 6.56], [5.29, 7.47, 6.56], [3.54, 7.47, 9.09], [5.3, 4.99, 9.01], [3.54, 4.97, 11.53], [5.3, 7.46, 11.53], [3.55, 7.48, 13.88], [5.28, 4.97, 14.06], [4.42, 4.85, 16.97], [5.06, 7.72, 16.37], [3.54, 9.96, 6.56], [5.29, 12.44, 6.56], [3.54, 12.45, 9.09], [5.3, 9.96, 9.01], [3.54, 9.95, 11.53], [5.3, 12.43, 11.53], [3.56, 12.43, 14.03], [5.38, 9.99, 14.05], [3.62, 10.34, 16.47], [5.36, 12.58, 16.56], [4.97, 12.58, 29.43], [0.21, 12.58, 29.34], [3.8, 14.44, 28.97], [1.47, 14.44, 28.84], [6.14, 14.44, 28.3], [2.95, 12.58, 27.89], [0.56, 12.58, 27.09], [5.29, 12.58, 27.13], [1.78, 14.44, 26.58], [4.09, 14.44, 26.51], [6.5, 14.44, 25.82], [2.49, 12.57, 25.41], [4.94, 12.57, 24.82], [0.2, 12.58, 24.65], [3.72, 14.44, 24.22], [1.42, 14.44, 24.06], [5.96, 14.46, 23.38], [3.06, 12.58, 22.96], [0.56, 12.58, 22.4], [5.33, 12.58, 22.19], [1.77, 14.41, 21.77], [4.08, 14.45, 21.58], [6.63, 14.48, 20.92], [2.39, 12.54, 20.53], [4.92, 12.58, 20.02], [0.1, 12.56, 19.52], [3.69, 14.47, 19.3], [1.41, 14.34, 19.04], [5.88, 14.41, 18.53], [3.26, 12.55, 18.19], [4.97, 1.39, 29.43], [0.21, 1.39, 29.34], [3.8, 3.25, 28.97], [1.47, 3.25, 28.84], [6.14, 3.25, 28.3], [2.95, 1.39, 27.89], [0.56, 1.39, 27.09], [5.29, 1.39, 27.13], [1.78, 3.25, 26.58], [4.09, 3.25, 26.51], [6.5, 3.25, 25.82], [2.49, 1.38, 25.41], [4.94, 1.38, 24.82], [0.2, 1.39, 24.65], [3.72, 3.25, 24.22], [1.42, 3.25, 24.06], [5.94, 3.25, 23.39], [3.1, 1.4, 22.97], [0.58, 1.38, 22.42], [5.35, 1.4, 22.09], [1.77, 3.23, 21.75], [4.06, 3.25, 21.51], [6.58, 3.26, 20.99], [2.4, 1.28, 20.59], [4.93, 1.42, 19.88], [0.17, 1.3, 19.32], [3.73, 3.32, 19.17], [1.42, 3.18, 19.39], [6.07, 3.3, 18.58], [2.87, 1.41, 18.25], [4.97, 5.12, 29.43], [0.21, 5.12, 29.34], [3.8, 6.98, 28.97], [1.47, 6.98, 28.84], [6.14, 6.98, 28.3], [2.95, 5.12, 27.89], [0.56, 5.12, 27.09], [5.29, 5.12, 27.13], [1.78, 6.98, 26.58], [4.09, 6.98, 26.51], [6.5, 6.98, 25.82], [2.49, 5.11, 25.41], [4.94, 5.11, 24.82], [0.2, 5.12, 24.65], [3.72, 6.98, 24.22], [1.42, 6.98, 24.06], [5.95, 6.96, 23.39], [3.1, 5.11, 22.98], [0.59, 5.11, 22.42], [5.35, 5.1, 22.1], [1.78, 7.01, 21.74], [4.08, 6.97, 21.55], [6.6, 6.97, 20.98], [2.47, 5.14, 20.61], [4.95, 5.1, 19.86], [0.21, 5.14, 19.44], [3.72, 6.88, 19.23], [1.41, 7.07, 19.29], [6.01, 6.98, 18.62], [2.36, 5.1, 18.22], [4.97, 8.85, 29.43], [0.21, 8.85, 29.34], [3.8, 10.71, 28.97], [1.47, 10.71, 28.84], [6.14, 10.71, 28.3], [2.95, 8.85, 27.89], [0.56, 8.85, 27.09], [5.29, 8.85, 27.13], [1.78, 10.71, 26.58], [4.09, 10.71, 26.51], [6.5, 10.71, 25.82], [2.49, 8.84, 25.41], [4.94, 8.84, 24.82], [0.2, 8.85, 24.65], [3.72, 10.71, 24.22], [1.42, 10.71, 24.06], [5.96, 10.7, 23.38], [3.09, 8.83, 22.97], [0.57, 8.85, 22.42], [5.35, 8.83, 22.13], [1.77, 10.73, 21.8], [4.08, 10.71, 21.59], [6.64, 10.69, 20.94], [2.38, 8.95, 20.56], [4.91, 8.81, 19.93], [0.12, 8.92, 19.42], [3.7, 10.66, 19.31], [1.41, 10.76, 18.96], [5.89, 10.76, 18.58], [3.0, 8.76, 18.24]], "largest_force_eV_per_A": 0.044}, "run_times": ["structure search with the learned potential PET-MAD and D3 (180 atoms): 303 s on 16 vCPUs (AMD EPYC).", "r²SCAN+rVV10 relaxation of a slab in our DFT code, 7 runs (60 to 180 atoms): 78 to 466 s each on 16 vCPUs (AMD EPYC, Intel Xeon).", "r²SCAN+rVV10 single point of a slab in our DFT code, 7 runs (60 to 180 atoms): 34 to 489 s each on 16 vCPUs (AMD EPYC)."]}